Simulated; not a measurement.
{"formula": "Ca3BiN", "space_group": "P6_3/mmc", "property": "lattice thermal conductivity", "of": {"temperature_K": 300}, "method": {"name": "the phonons' Boltzmann equation with three-phonon, four-phonon and isotope scattering, and wave-like tunnelling between branches, on forces from r²SCAN+rVV10", "program": "The DFT code, phono3py 4.13 and FourPhonon 1.3, with our own scripts for the force constants", "known_error": "In our test of r²SCAN near 300 K on 44 crystals that are bonded in three dimensions, it lay typically 13% above single crystals' measured values and 50% above polycrystals', and one in ten was off by a factor of 2."}, "notes": ["The crystal is taken as perfectly ordered, and any mixing of its elements on one kind of site, as in a solid solution, would usually lower the conductivity, and greatly if their masses differ widely.", "The conductivity is a mean over directions, for the perfect lattice as it is at 0 K, whether or not that survives to this temperature.", "The force constants were fitted to the forces in 68 randomly displaced supercells, with Born charges found by perturbation theory with r²SCAN.", "The strongest bonds set the cubic forces' share, which says little of a loosely held atom.", "The carriers' medians are weighted by the heat that each mode carries, and that of the free path needn't be the product of the other two. These medians follow whichever modes still carry the heat, so more scattering can raise them.", "The carriers' speed along a direction is only its part that way, and the figures that name no direction are of the mean.", "Branches are counted from the lowest at each wavevector.", "The phonons' mesh has 891 wavevectors, and a listed mode's share of the heat is that of all its equivalent wavevectors together. The modes nearest Γ also stand for the longer waves that the mesh misses, so their shares, and those of the lowest frequencies, depend on the mesh.", "Tunnelling between branches is in the conductivity, and is left out of the shares of the heat and of the medians.", "Wavevectors q are in the reciprocal axes of the conventional cell.", "The vibrations are calculated without spin–orbit coupling, which can shift them with such heavy atoms.", "The remaining notes are on the crystal's structure and ground state.", "Without spin–orbit coupling, the gap in r²SCAN+rVV10 of a compound of Pb, Bi or Po can be far wider than the real one, as it is in PbTe and Bi₂Te₃.", "With spin–orbit coupling a gap in r²SCAN+rVV10 is usually too narrow, so it needn't be nearer the real one than the gap without."], "structure": {"cell": {"a": 6.89, "c": 5.968}, "sites": [["Ca", "6h", 0.8486, 0.6972, 0.25], ["Bi", "2c", "1/3", "2/3", 0.25], ["N", "2a", 0, 0, 0]], "relaxed_in": "r²SCAN+rVV10", "starting_structure": "a calculated one from the Alexandria database"}, "values": {"conductivity_W_per_m_K": 5.6, "conductivity_by_axis_W_per_m_K": {"a": 2.7, "b": 2.7, "c": 11}, "isotopically_pure_conductivity_W_per_m_K": 5.7, "conductivity_in_100_nm_grains_W_per_m_K": 4.4, "conductivity_by_axis_within_one_100_nm_grain_W_per_m_K": {"a": 1.8, "b": 1.8, "c": 9.5}, "frequency_below_which_heat_is_carried_in_100_nm_grains_cm-1": {"50%": 101, "90%": 248}, "percent_of_heat_by_the_lowest_three_branches_in_100_nm_grains": 29, "lattice_thermal_diffusivity_mm2_per_s": 3.7, "isochoric_heat_capacity_MJ_per_m3_K": 1.51, "heat_carriers": {"median_free_path_nm": 21, "median_speed_km_per_s": 2.9, "median_lifetime_ps": 5.2, "percent_of_heat_capacity_that_carries_half_the_heat": 3.8}, "heat_carriers_along_the_best_direction": {"median_speed_km_per_s": 3.2, "median_lifetime_ps": 3.8, "percent_of_heat_capacity_that_carries_half_the_heat": 2.8}, "heat_carriers_along_the_worst_direction": {"median_speed_km_per_s": 1.9, "median_lifetime_ps": 16, "percent_of_heat_capacity_that_carries_half_the_heat": 0.43}, "frequency_below_which_heat_is_carried_cm-1": {"50%": 79, "90%": 220}, "percent_of_heat_by_frequency_cm-1": {"0 to 50": 34, "50 to 100": 24, "100 to 150": 18, "150 to 200": 12, "200 to 250": 5, "250 to 300": 1, "300 to 350": 0, "350 to 400": 2, "over 400": 4}, "percent_of_heat_by_branch": {"1": 12, "2": 11, "3": 14, "4": 5, "5": 3, "6": 1, "7 to 30": 54}, "modes_that_carry_the_most_heat": [{"branch": 3, "at": "q = (1/9, 0, 0)", "equivalent_wavevectors": 6, "frequency_cm-1": 27, "speed_km_per_s": 4.1, "lifetime_ps": 67, "percent_of_heat": 4.5}, {"branch": 2, "at": "q = (1/9, 0, 0)", "equivalent_wavevectors": 6, "frequency_cm-1": 17, "speed_km_per_s": 2.6, "lifetime_ps": 80, "percent_of_heat": 2.1}, {"branch": 7, "at": "q = (1/3, 2/9, 2/11)", "equivalent_wavevectors": 24, "frequency_cm-1": 79, "speed_km_per_s": 6.1, "lifetime_ps": 5.6, "percent_of_heat": 2.0}, {"branch": 7, "at": "q = (1/3, 1/9, 2/11)", "equivalent_wavevectors": 24, "frequency_cm-1": 81, "speed_km_per_s": 6.1, "lifetime_ps": 5.1, "percent_of_heat": 1.9}, {"branch": 3, "at": "q = (1/9, 0, 1/11)", "equivalent_wavevectors": 12, "frequency_cm-1": 29, "speed_km_per_s": 3.4, "lifetime_ps": 22, "percent_of_heat": 1.7}, {"branch": 1, "at": "q = (2/9, 1/9, 1/11)", "equivalent_wavevectors": 24, "frequency_cm-1": 33, "speed_km_per_s": 2.9, "lifetime_ps": 19, "percent_of_heat": 1.6}, {"branch": 2, "at": "q = (1/9, 0, 1/11)", "equivalent_wavevectors": 12, "frequency_cm-1": 24, "speed_km_per_s": 2.8, "lifetime_ps": 23, "percent_of_heat": 1.5}, {"branch": 7, "at": "q = (2/9, 1/9, 2/11)", "equivalent_wavevectors": 24, "frequency_cm-1": 85, "speed_km_per_s": 6.1, "lifetime_ps": 3.9, "percent_of_heat": 1.5}], "heat_capacity_weighted_anharmonic_linewidth_percent_of_frequency": 1.7, "cubic_forces_at_classical_thermal_displacements_percent_of_harmonic": 15, "four_phonon_percent_of_heat_carrying_phonons_scattering": 12, "tunnelling_percent_of_conductivity": 3}, "ground_state": {"method": "r²SCAN+rVV10", "program": "dft", "energy_above_hull_meV_per_atom": 58, "magnetic_order": "none"}, "notes_on_the_results": {"notes": ["The conductivity would be 17% higher without four-phonon scattering, and 4% lower in the relaxation-time approximation.", "Our own correction for the longest sound waves, which phono3py's mesh samples poorly, gives 5% of the conductivity.", "The grains' walls are taken to scatter every phonon. The conductivity in grains includes 0.19 W/(m K) of tunnelling, which was calculated again with the walls' scattering added to the modes' widths. The values by axis within one grain include tunnelling.", "Tunnelling isn't calculated again for the mean values without four-phonon scattering and with one isotope of each element, but is held at 0.19 W/(m K).", "By the fitted force constants, the lowest optical mode at Γ is 53 cm⁻¹, moving the atoms mostly along c, with 100% of its kinetic energy on Bi; and the lowest mode of the waves that double the cell, at M, is 25 cm⁻¹, moving the atoms mostly along c, with 86% of its kinetic energy on Ca. Under 40 cm⁻¹ the fit can be off by tens of cm⁻¹, and can hide a weak instability. A mode can be low because its atoms are heavy, so these shares needn't show which atom is held most loosely.", "A separate calculation of its harmonic spectrum, by frozen waves, found no imaginary mode at its own wavevectors.", "The remaining notes are on the crystal's structure and ground state.", "The crystal lies 58 meV per atom above another structure of this formula, a measured one (COD 1527230) in space group Pm-3m."]}, "run_times": {"this_property": ["Drawing of randomly displaced supercells: 1 s on 4 vCPUs (Intel Xeon).", "r²SCAN+rVV10 single point, 70 runs: from 6 s (40 atoms, 6 k-points) to 34 s (50 atoms, 12 k-points) on 16 vCPUs (Intel Xeon), summing to 20 min.", "r²SCAN+rVV10 single point, 2 runs (30 atoms, 2×2×2 k-mesh): 25 to 55 s each on 4 vCPUs (Intel Xeon).", "r²SCAN DFPT permittivity and Born charges with their ground state (10 atoms, 150 k-points, further k-points of its own for the field's response): 44 s on 16 vCPUs (Intel Xeon).", "phono3py and FourPhonon, phonon Boltzmann transport with three-phonon scattering and randomly sampled four-phonon processes, after a fit of force constants to given forces (10 atoms, 891 three-phonon q-points): 2.3 min on 16 vCPUs (AMD EPYC).", "Together these used 6.3 vCPU-hours."]}}